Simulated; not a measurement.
{"formula": "Na3Y2NpS6", "space_group": "C2/m", "property": "band gap", "method": {"name": "HSE06, without phonons or spin–orbit coupling", "program": "dft", "known_error": "We have no test on such magnets, and in our tests on four magnetic dioxides of actinides HSE06 missed the measured gap by 0.3 eV on average."}, "notes": ["Whether the gap is direct is judged in the zone of the magnetic cell, which is 4 times as large as the crystal's primitive cell and folds its bands.", "Spin–orbit coupling, which is left out, splits a partly filled f shell, and may change this gap markedly.", "The remaining notes are on the crystal's structure and ground state.", "A partly filled 5f shell has several states in r²SCAN, and a calculation can end in one that is up to 0.1 eV per atom above the lowest, with another gap and another ranking of the magnetic orders.", "The ground state's moments on neptunium are the spins alone, without the orbital moments that spin–orbit coupling brings. The real moments on neptunium, and their order, may be quite different, or they may vanish.", "r²SCAN puts the filled 5f levels of neptunium too high and the empty ones too low, so the real gap may be much wider than r²SCAN's.", "r²SCAN can choose the wrong magnetic order, or give one to a crystal that really has none."], "caution": "The crystal's structure or ground state is in some doubt; see the notes after the results.", "values": {"band_gap_eV": 2.13, "gap_type": "indirect, but nearly direct", "least_direct_gap_eV": 2.15, "band_gap_with_spin_orbit_eV": null}, "structure": {"cell": {"a": 6.965, "b": 12.051, "c": 7.017, "beta": 109.26}, "sites": [["Na", "2a", 0, 0, 0], ["Na", "4g", 0, 0.3329, 0], ["Y", "4h", 0, 0.1661, 0.5], ["Np", "2d", 0, 0.5, 0.5], ["S", "4i", 0.237, 0, 0.7309], ["S", "8j", 0.2469, 0.3302, 0.7297]], "relaxed_in": "r²SCAN", "starting_structure": "a calculated one from the Alexandria database"}, "ground_state": {"method": "r²SCAN", "program": "dft", "energy_above_hull_meV_per_atom": 2, "band_gap_eV": 1.11, "band_gap_with_spin_orbit_eV": 1.01, "magnetic_order": "antiferromagnetic"}, "notes_on_the_results": {"notes": ["HSE06 with spin–orbit coupling isn't set up here for magnets. The change that the coupling makes in r²SCAN would leave a gap of 2.02 eV, but what it does to this partly filled shell there needn't hold in HSE06.", "The remaining notes are on the crystal's structure and ground state.", "The ground state's band edges weren't searched for again with spin–orbit coupling, so its gap with that may be too wide."]}, "run_times": {"this_property": ["HSE06 single point with band energies, 2 runs (48 atoms, 6 k-points, bands at 7 k-points, spin-polarised): 44 to 56 min each on 32 vCPUs.", "PBEsol+U single point, 2 runs (48 atoms, 3 k-points, spin-polarised): 46 s to 3.5 min each on 4 vCPUs (Intel Xeon).", "PBEsol+U single point (48 atoms, 3 k-points, spin-polarised): 5.5 min on 16 vCPUs (Intel Xeon).", "PBEsol+U search for the lowest filling of the orbitals (48 atoms, 3 k-points, spin-polarised, light settings): 2.5 min on 4 vCPUs (Intel Xeon).", "Together these used 55 vCPU-hours."]}}